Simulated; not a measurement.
{"formula": "CoS2", "space_group": "Pbca", "property": "relaxed structure and ground state", "method": {"name": "B3LYP", "program": "dft", "in_general": "The crystal is relaxed with density functional theory in a plane-wave PAW code, using B3LYP, a hybrid functional that was fitted to molecules, with a fifth of exact exchange, with spin. DFT starts from a learned potential's guess (PET-MAD or PET-OMat) where that lies near the starting structure, and from the starting structure too where the guess goes far. A few collinear magnetic orders are tried wherever a moment survives, and the relaxation keeps the starting symmetry unless such an order lowers it. All this is at 0 K, for perfectly ordered crystals, without zero-point energy, spin–orbit coupling, a Hubbard U or long-range dispersion forces. Here r²SCAN relaxes each crystal first and searches its magnetic orders. B3LYP then relaxes it again on a coarser k-mesh, and its energy is corrected to the usual mesh by the change that r²SCAN shows between the two. In HSE06, where we tested it, that leaves an error of about 2 meV per atom in an insulator, and up to 20 in a metal. Where both functionals give a crystal no moments and a gap of over 0.15 eV, and r²SCAN shows that the coarser mesh displaces its structure, that is corrected in the same way.", "caveats": ["The hcp Co that was compared keeps the crystal's symmetry. In our tests in HSE06, a state of its d orbitals with lower symmetry lay up to 0.11 eV per atom below that, though still above fcc Co."]}, "notes": ["The hcp Co that was compared keeps the crystal's symmetry. In our tests in HSE06, a state of its d orbitals with lower symmetry lay up to 0.11 eV per atom below that, though still above fcc Co."], "caution": "Some of these results are doubtful; see the notes after them.", "values": {"volume_Å3_per_atom": 16.15, "density_g_per_cm3": 4.22, "formation_energy_eV_per_atom": -0.43, "band_gap_eV": 0.99, "least_direct_gap_eV": 1.67, "magnetic_order": "ferromagnetic", "net_spin_moment_μB_per_formula_unit": 1.0, "largest_atomic_spin_moment_μB": 1.03}, "structure": {"cell": {"a": 5.488, "b": 5.513, "c": 6.406}, "sites": [["Co", "4a", 0, 0, 0], ["S", "8c", 0.1122, 0.1142, 0.4105]], "relaxed_in": "B3LYP", "starting_structure": "a measured one from the Crystallography Open Database", "before_relaxation": {"space_group": "Pa-3", "cell": {"a": 5.538}, "sites": [["Co", "4a", 0, 0, 0], ["S", "8c", 0.3899, 0.3899, 0.3899]]}}, "measured": ["The calculation began from the structure of COD 9007682 (Nowack et al., Acta Crystallographica B, 1991, doi:10.1107/S0108768191004871)."], "notes_on_the_results": {"notes": ["Relaxed CoS₂: space group Pbca, 12 atoms in the primitive cell, 16.15 Å³ per atom, 4.22 g/cm³", "The crystal began in space group Pa-3 with 12 atoms in the primitive cell, and lost some of that symmetry.", "Neighbours: Co has 6 S (4 at 2.29 and 2 at 2.77 Å) [CoS₆ octahedron, uneven bonds, angles 85 to 95°]. S has 1 S at 2.10 Å and 3 Co (2 at 2.29 and 1 at 2.77 Å). The shortest Co–Co distance is 3.89 Å.", "The strongest bonds, judged by their lengths, form a three-dimensional network, which would be layers without the Co–S bonds of 2.77 Å or more.", "Formation energy: −0.430 eV per atom, from ferromagnetic fcc Co (space group Fm-3m; B3LYP puts this form 191 meV per atom lower than hcp Co) and orthorhombic S₈ (space group Fddd).", "Magnetism: ferromagnetic, with a net moment of 1.00 μB per formula unit (μ₀M = 0.241 T). The moments within atomic spheres, whose radii are about 0.4 of each atom's shortest bond and so grow with it, are Co 1.03 μB. r²SCAN searched the magnetic orders from 12 collinear starts, and its best with opposed spins was then relaxed in B3LYP too. In B3LYP that lies 4.9 meV per Co above parallel spins. r²SCAN ranked the orders without a gap, which changes the couplings, so an order that wasn't tried in B3LYP may lie lower. In r²SCAN itself, the best order with opposed spins lies 68 meV per Co above parallel spins.", "B3LYP began from r²SCAN's result, and ran on a coarser k-mesh. r²SCAN makes this crystal a metal, unlike B3LYP, so it can't correct the energy for that mesh, which may leave it off by a few meV per atom.", "r²SCAN had relaxed the crystal to 14.07 Å³ per atom.", "In our tests HSE06 gave gaps of over 1 eV to several magnetic chalcogenides of V to Ni that may really be metals. So this one's gap may be false too, and its energy and structure are less sure than usual.", "Band gap (B3LYP): 0.99 eV, indirect, from Γ to a point near k = (0.44, 0.45, 0). Both edges belong to the majority spin. The least direct gap within one spin is 1.67 eV, at a point near k = (0.15, 0.08, 0). Here k is in the reciprocal axes of the conventional cell. On this structure r²SCAN has no gap."], "on_the_method": {"caveats": ["In our tests HSE06 gave gaps of over 1 eV to several magnetic chalcogenides of V to Ni that may really be metals. So this one's gap may be false too, and its energy and structure are less sure than usual."]}}, "run_times": {"this_calculation": ["r²SCAN single point, 10 runs (12 atoms): from 5 s (54 k-points, spin-polarised) to 11 s (64 k-points, spin-polarised) on 4 vCPUs (AMD EPYC), summing to 84 s.", "r²SCAN single point, 14 runs (spin-polarised): from 7 s (12 atoms, 250 k-points, light settings) to 29 s (24 atoms, 294 k-points) on 16 vCPUs, summing to 3.8 min.", "r²SCAN relaxation, 3 runs (spin-polarised): from 6 s (12 atoms, 250 k-points, 6 steps) to 96 s (24 atoms, 144 k-points, 6 steps) on 16 vCPUs, summing to 2.0 min.", "r²SCAN+U single point, 15 runs (12 atoms): from 4 s (32 k-points, spin-polarised, light settings) to 13 s (54 k-points, spin-polarised) on 4 vCPUs (AMD EPYC), summing to 2.0 min.", "r²SCAN+U single point, 7 runs (spin-polarised): from 7 s (12 atoms, 250 k-points, light settings) to 68 s (24 atoms, 128 k-points, light settings) on 16 vCPUs, summing to 3.4 min.", "r²SCAN+U search for the lowest filling of the orbitals, 2 runs (12 atoms, 3×3×3 k-mesh, spin-polarised, light settings): 4 to 10 s each on 4 vCPUs (AMD EPYC).", "B3LYP single point, 8 runs (12 atoms, spin-polarised): from 65 s to 33 min (both of those: 5×5×5 k-mesh) on 16 vCPUs, summing to 70 min.", "PBEsol+U single point, 12 runs (12 atoms, 3×3×3 k-mesh, spin-polarised): 4 to 10 s each on 4 vCPUs, summing to 68 s.", "PBEsol+U search for the lowest filling of the orbitals, 4 runs (12 atoms, 3×3×3 k-mesh, spin-polarised, light settings): 3 to 29 s each on 4 vCPUs, summing to 50 s.", "PBEsol+U single point (12 atoms, 3×3×3 k-mesh, spin-polarised): 9 s on 4 vCPUs (AMD EPYC).", "B3LYP relaxation, 3 runs (12 atoms, spin-polarised): from 96 s (64 k-points, 4 steps) to 8.4 min (5×5×5 k-mesh, 7 steps) on 16 vCPUs (AMD EPYC), summing to 13 min.", "B3LYP relaxation (12 atoms, 5×5×5 k-mesh, spin-polarised, 5 steps): 8.5 min on 16 vCPUs (Intel Xeon).", "B3LYP single point, 2 runs (12 atoms, spin-polarised): 61 s (64 k-points) and 74 s (5×5×5 k-mesh) on 16 vCPUs (Intel Xeon).", "r²SCAN single point with band energies, 6 runs (12 atoms, 490 k-points, spin-polarised): from 14 s (bands at 215 k-points) to 45 s (bands at 620 k-points) on 16 vCPUs, summing to 2.5 min.", "B3LYP single point with band energies (12 atoms, 5×5×5 k-mesh, bands at 7 k-points, spin-polarised): 1.8 min on 16 vCPUs (AMD EPYC).", "B3LYP single point with band energies (12 atoms, 5×5×5 k-mesh, bands at 7 k-points, spin-polarised): 6.3 min on 16 vCPUs (Intel Xeon).", "Together these used 31 vCPU-hours."]}}